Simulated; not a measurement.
{"material": "amorphous Mg₀.₆Zr₀.₄O₁.₄ on monolayer MoS₂", "family": "amorphous insulators on monolayer channels", "design": {"channel": "MoS2", "host": "Mg", "guest": "Zr", "share": 0.4, "nitrogen": 0}, "what": "one periodic stack of amorphous Mg₀.₆Zr₀.₄O₁.₄ and monolayer MoS₂, with two interfaces", "formula": "Mg31Mo12Zr21H8O77S24", "method": "A stack is periodic, with one perfect trigonal prismatic sheet of 12 formula units between the two faces of a film of the insulator. The film was melted and quenched alone by the learned potential PET-MAD, with every mass set to 25 u, and four hydrogens on each face, which extra anions balance (two H₂O in an oxide). Restraints kept it within 21 Å, the anions apart, and each hydrogen on an anion near its face. That potential, with D3's dispersion, laid the sheet on the film and set the stack's height. Then r²SCAN+rVV10 relaxed its atoms for up to about eight steps at Γ, and r²SCAN at one other k-point lined up the sheet and the film's middle by the potentials at their atoms. The insulator's edges are medians over 6 cells of the glass alone, which PET-MAD quenched and r²SCAN relaxed. They are from PBE0 with 1/ε∞ of exact exchange, in one snapshot of PET-MAD's zero-point and 300 K vibrations. The sheet is cut from the 2H crystal, as r²SCAN+rVV10 relaxes that. Its edges are the free sheet's in HSE06, each moved as spin–orbit coupling moves r²SCAN's. The code is our DFT code, but for the crystal, the spin–orbit shifts and the glass's ε∞, which are VASP's.", "check_against_measurements": {"summary": "This method failed its check, against 20 barriers for holes by photoemission on MoS₂ and WS₂ of one or more layers. A change of insulator was 1.31 eV off (root mean square), where 0.5 was allowed and predicting no change gives 1.28. The values were 1.0 eV off, and the worst, one each of TiO₂ and ZnO, 2.5 eV. Three changes of channel on silica were 0.95 eV off, against 0.57. Six conduction edges by internal photoemission were from 0.4 eV too low to 1.4 eV too high. These figures are from before hydrogen was tethered to the anions in the melt. The channel's gap, which the barrier for electrons subtracts, is unchecked, as are the density, the permittivity and the bonds.", "properties": {}}, "caveats": ["The barriers rest on the dipoles of the film's faces, which the potential and the assumed amount of hydrogen set, and the standard errors leave that out. The potential feels no long-range field, and nothing keeps a film unpolarised. So a stack's barriers are for the film's middle, between faces whose own can differ by 2 eV. An insulator that is grown on a sheet may meet it quite differently, and its screening of the sheet's gap isn't included.", "A stack has a gap if r²SCAN gives it over 0.3 eV at its one k-point. The others are averaged in, and the mean is unsound if they are the majority.", "By our own rule, a cell is partly crystallised if its cations' strongest Bragg peak is over half a perfect crystal's. Glassy ones have 0.15 to 0.4 of it, and some lie between.", "The hybrid's gaps of these glasses can miss those of real films by about 2 eV either way. Silica's is 9.9 eV against a measured 8.9 (Afanas'ev and Stesmans, 2000).", "The quick quench leaves defects in some films, such as molecules of water, or silicon with under four anions."], "this_stack": {"electron_barrier_ev": 3.094, "hole_barrier_ev": 0.833, "r2scan_gap_at_one_k_point_ev": 1.475}, "mean_of_all_stacks": {"electron_barrier_ev": 2.899, "hole_barrier_ev": 1.03, "percent_with_a_gap": 100.0}, "partly_crystallised": false, "strongest_bragg_peak_of_the_cations": 0.307, "closest_pair_across_without_hydrogen": {"atoms": "S–O", "angstrom": 3.01}, "hydrogens_on_no_anion": 0, "quench_ps": 15.0, "structure_from_learned_potential": {"lattice_angstrom": [[11.0, 0.0, 0.0], [-5.5, 9.526, 0.0], [0.0, 0.0, 23.798]], "sites_fractional": [["Mo", 0.1773, 0.681, 0.0642], ["S", 0.8435, 0.3479, 0.0007], ["S", 0.8439, 0.3486, 0.1305], ["Mo", 0.3445, 0.0153, 0.0644], ["S", 0.0101, 0.6795, 0.9981], ["S", 0.0104, 0.6824, 0.1289], ["Mo", 0.1774, 0.1808, 0.0649], ["S", 0.8441, 0.8485, 0.9977], ["S", 0.8474, 0.8504, 0.1274], ["Mo", 0.3448, 0.5144, 0.0651], ["S", 0.0087, 0.1811, 0.9995], ["S", 0.0088, 0.1799, 0.13], ["Mo", 0.5109, 0.8484, 0.0637], ["S", 0.178, 0.5131, 0.0002], ["S", 0.1778, 0.5152, 0.1302], ["Mo", 0.5128, 0.3478, 0.0656], ["S", 0.1799, 0.0175, 0.9987], ["S", 0.1771, 0.0136, 0.1297], ["Mo", 0.6777, 0.6807, 0.0635], ["S", 0.3482, 0.3487, 0.0011], ["S", 0.3445, 0.3477, 0.1306], ["Mo", 0.8424, 0.0145, 0.0637], ["S", 0.5097, 0.6805, 0.9986], ["S", 0.5109, 0.6825, 0.129], ["Mo", 0.6765, 0.1799, 0.0653], ["S", 0.3441, 0.8486, 0.9988], ["S", 0.3441, 0.8484, 0.1291], ["Mo", 0.8431, 0.5146, 0.0645], ["S", 0.5117, 0.1819, 0.9996], ["S", 0.5103, 0.1802, 0.1306], ["Mo", 0.0123, 0.8487, 0.0627], ["S", 0.677, 0.5127, 0.9989], ["S", 0.6786, 0.5157, 0.13], ["Mo", 0.0101, 0.3475, 0.0653], ["S", 0.6764, 0.0149, 0.9987], ["S", 0.6769, 0.0129, 0.1296], ["O", 0.9267, 0.8978, 0.3265], ["O", 0.5494, 0.5061, 0.5725], ["O", 0.0505, 0.1973, 0.7101], ["Mg", 0.2411, 0.525, 0.5353], ["O", 0.338, 0.8561, 0.4712], ["Zr", 0.4966, 0.8832, 0.3428], ["O", 0.7084, 0.3669, 0.7467], ["Zr", 0.4433, 0.3485, 0.5054], ["O", 0.1949, 0.3227, 0.8952], ["O", 0.4563, 0.2794, 0.3037], ["O", 0.0182, 0.013, 0.5664], ["Mg", 0.0629, 0.3794, 0.7274], ["Mg", 0.481, 0.958, 0.7437], ["O", 0.7761, 0.1755, 0.6066], ["Mg", 0.76, 0.2014, 0.3948], ["O", 0.0679, 0.4573, 0.2908], ["Mg", 0.7103, 0.2241, 0.7982], ["Mg", 0.2028, 0.1616, 0.7319], ["Mg", 0.4015, 0.6705, 0.6712], ["Mg", 0.942, 0.443, 0.4758], ["Zr", 0.2517, 0.6494, 0.792], ["Zr", 0.2799, 0.0197, 0.8241], ["O", 0.2726, 0.728, 0.3623], ["Zr", 0.8454, 0.0596, 0.7421], ["O", 0.9335, 0.5501, 0.4062], ["Zr", 0.846, 0.7013, 0.2867], ["O", 0.0729, 0.8546, 0.4687], ["O", 0.4022, 0.2699, 0.6947], ["Mg", 0.7788, 0.7462, 0.6659], ["O", 0.8046, 0.246, 0.4759], ["Zr", 0.678, 0.2138, 0.54], ["O", 0.5218, 0.4825, 0.7963], ["Zr", 0.877, 0.5613, 0.7264], ["O", 0.6351, 0.3018, 0.3856], ["Zr", 0.5375, 0.8721, 0.4763], ["O", 0.5312, 0.8104, 0.6192], ["O", 0.1246, 0.2292, 0.2669], ["Mg", 0.1384, 0.2018, 0.5319], ["O", 0.4343, 0.6677, 0.5028], ["O", 0.9396, 0.4243, 0.6755], ["O", 0.8333, 0.9581, 0.6669], ["Mg", 0.2707, 0.9886, 0.5009], ["O", 0.5185, 0.4688, 0.4339], ["O", 0.6634, 0.8937, 0.3029], ["O", 0.1261, 0.898, 0.8737], ["Mg", 0.5044, 0.3036, 0.77], ["O", 0.0409, 0.7297, 0.2909], ["O", 0.4586, 0.7598, 0.7503], ["Zr", 0.0096, 0.2688, 0.849], ["O", 0.2127, 0.9363, 0.378], ["O", 0.1645, 0.625, 0.8767], ["O", 0.4991, 0.121, 0.8032], ["O", 0.4357, 0.0229, 0.3205], ["Mg", 0.3807, 0.8545, 0.5951], ["O", 0.3061, 0.213, 0.8071], ["O", 0.9673, 0.2375, 0.3804], ["O", 0.559, 0.6215, 0.6879], ["O", 0.4153, 0.6257, 0.8427], ["O", 0.7948, 0.6449, 0.4893], ["Mg", 0.9633, 0.5368, 0.3206], ["Mg", 0.0264, 0.6852, 0.8683], ["Zr", 0.7635, 0.5415, 0.5661], ["O", 0.6807, 0.0884, 0.7262], ["O", 0.8573, 0.7527, 0.5876], ["O", 0.396, 0.164, 0.4617], ["Zr", 0.9644, 0.2543, 0.2996], ["Mg", 0.2658, 0.5819, 0.3064], ["O", 0.0998, 0.3078, 0.5872], ["O", 0.817, 0.255, 0.874], ["O", 0.2552, 0.9338, 0.5786], ["O", 0.7478, 0.8759, 0.7909], ["Mg", 0.5401, 0.4427, 0.655], ["Mg", 0.1872, 0.8796, 0.7115], ["O", 0.2777, 0.4484, 0.3647], ["O", 0.1396, 0.5663, 0.4758], ["O", 0.8868, 0.4506, 0.5572], ["O", 0.7267, 0.639, 0.3581], ["O", 0.04, 0.7256, 0.6702], ["O", 0.7478, 0.5389, 0.6542], ["O", 0.0713, 0.1047, 0.4608], ["O", 0.5824, 0.2598, 0.6136], ["O", 0.3829, 0.9649, 0.6745], ["Zr", 0.0539, 0.9786, 0.3953], ["O", 0.8599, 0.703, 0.8618], ["O", 0.2729, 0.3825, 0.4863], ["Mg", 0.9541, 0.344, 0.602], ["Zr", 0.7153, 0.508, 0.4189], ["Mg", 0.3362, 0.4046, 0.8336], ["O", 0.6972, 0.7179, 0.2389], ["O", 0.902, 0.2588, 0.7777], ["Zr", 0.3073, 0.3344, 0.303], ["O", 0.17, 0.4184, 0.8014], ["Mg", 0.5606, 0.6928, 0.5643], ["Mg", 0.0346, 0.1172, 0.6352], ["O", 0.7903, 0.4979, 0.2829], ["Mg", 0.7262, 0.8167, 0.3677], ["Mg", 0.1119, 0.6039, 0.6506], ["O", 0.3574, 0.7743, 0.267], ["O", 0.3909, 0.5268, 0.2622], ["Mg", 0.6518, 0.3076, 0.2994], ["Mg", 0.7093, 0.9732, 0.6058], ["O", 0.8209, 0.7134, 0.7463], ["Zr", 0.5871, 0.6747, 0.7705], ["O", 0.0287, 0.6092, 0.7855], ["Zr", 0.9298, 0.863, 0.8161], ["O", 0.6478, 0.3763, 0.5044], ["O", 0.529, 0.7557, 0.3998], ["Mg", 0.4037, 0.5599, 0.4292], ["Zr", 0.3648, 0.1197, 0.6303], ["Mg", 0.1492, 0.2862, 0.4173], ["O", 0.116, 0.9613, 0.7677], ["O", 0.5422, 0.0081, 0.5406], ["O", 0.9708, 0.0822, 0.8255], ["Mg", 0.0642, 0.8749, 0.6084], ["O", 0.5977, 0.0129, 0.4089], ["O", 0.7067, 0.8776, 0.5289], ["Zr", 0.8917, 0.8716, 0.5078], ["O", 0.2877, 0.8546, 0.7816], ["O", 0.2608, 0.6428, 0.6013], ["O", 0.7692, 0.2199, 0.3061], ["O", 0.1626, 0.0357, 0.6633], ["O", 0.2315, 0.1819, 0.3694], ["O", 0.2151, 0.5744, 0.7122], ["O", 0.3144, 0.2079, 0.5639], ["Mg", 0.2358, 0.8532, 0.3052], ["Zr", 0.1596, 0.73, 0.431], ["Mg", 0.7194, 0.2584, 0.6744], ["Zr", 0.4055, 0.1494, 0.3758], ["O", 0.8468, 0.8888, 0.4294], ["H", 0.6737, 0.8424, 0.2708], ["H", 0.4875, 0.5889, 0.2509], ["H", 0.6983, 0.7323, 0.1991], ["H", 0.3938, 0.7903, 0.2293], ["H", 0.2122, 0.6217, 0.9099], ["H", 0.1977, 0.2619, 0.9235], ["H", 0.7849, 0.2544, 0.9117], ["H", 0.4457, 0.6683, 0.8792]]}, "structure_after_r2scan": {"lattice_angstrom": [[11.0, 0.0, 0.0], [-5.5, 9.526, 0.0], [0.0, 0.0, 23.798]], "sites_fractional": [["Mo", 0.1874, 0.7104, 0.0678], ["S", 0.8541, 0.3774, 0.0029], ["S", 0.8533, 0.3776, 0.1341], ["Mo", 0.3534, 0.044, 0.0671], ["S", 0.0213, 0.7096, 0.0014], ["S", 0.0206, 0.7116, 0.133], ["Mo", 0.1866, 0.2103, 0.0681], ["S", 0.8533, 0.8775, 0.0014], ["S", 0.8569, 0.8786, 0.1322], ["Mo", 0.3537, 0.5428, 0.0686], ["S", 0.0178, 0.2096, 0.003], ["S", 0.0192, 0.2098, 0.134], ["Mo", 0.5199, 0.8775, 0.0678], ["S", 0.1878, 0.5425, 0.0034], ["S", 0.1871, 0.5438, 0.1343], ["Mo", 0.5209, 0.3768, 0.0682], ["S", 0.1878, 0.0458, 0.0012], ["S", 0.1867, 0.0431, 0.133], ["Mo", 0.6877, 0.7104, 0.0674], ["S", 0.3555, 0.3776, 0.0032], ["S", 0.3535, 0.3756, 0.1341], ["Mo", 0.8528, 0.0434, 0.0679], ["S", 0.5195, 0.7097, 0.0023], ["S", 0.5198, 0.7109, 0.133], ["Mo", 0.6869, 0.2102, 0.0682], ["S", 0.3537, 0.8767, 0.0018], ["S", 0.3531, 0.8782, 0.1331], ["Mo", 0.8541, 0.5442, 0.0677], ["S", 0.5211, 0.2109, 0.002], ["S", 0.5198, 0.2094, 0.1337], ["Mo", 0.0215, 0.8778, 0.0664], ["S", 0.6871, 0.5434, 0.0019], ["S", 0.6878, 0.543, 0.1331], ["Mo", 0.02, 0.3769, 0.0686], ["S", 0.6863, 0.0436, 0.0022], ["S", 0.6865, 0.0434, 0.1339], ["O", 0.9245, 0.8931, 0.3256], ["O", 0.5462, 0.4992, 0.5709], ["O", 0.045, 0.181, 0.7117], ["Mg", 0.2444, 0.5298, 0.5305], ["O", 0.3336, 0.8467, 0.4686], ["Zr", 0.4926, 0.8763, 0.341], ["O", 0.7058, 0.36, 0.7461], ["Zr", 0.4368, 0.3401, 0.5049], ["O", 0.1888, 0.3099, 0.8958], ["O", 0.4501, 0.2716, 0.3024], ["O", 0.017, 0.0014, 0.5668], ["Mg", 0.0624, 0.3667, 0.7229], ["Mg", 0.4792, 0.9463, 0.7416], ["O", 0.7671, 0.1658, 0.6054], ["Mg", 0.7557, 0.1962, 0.3933], ["O", 0.064, 0.4476, 0.2887], ["Mg", 0.7125, 0.2212, 0.7979], ["Mg", 0.2004, 0.1503, 0.7362], ["Mg", 0.3964, 0.6593, 0.6679], ["Mg", 0.9368, 0.4367, 0.4744], ["Zr", 0.245, 0.6366, 0.7886], ["Zr", 0.2988, 0.014, 0.8282], ["O", 0.2689, 0.7222, 0.3598], ["Zr", 0.838, 0.052, 0.7402], ["O", 0.9266, 0.5404, 0.4038], ["Zr", 0.8451, 0.6976, 0.2865], ["O", 0.0687, 0.8461, 0.467], ["O", 0.3977, 0.2594, 0.696], ["Mg", 0.7706, 0.7338, 0.6646], ["O", 0.7991, 0.2384, 0.475], ["Zr", 0.6713, 0.2058, 0.5387], ["O", 0.522, 0.4768, 0.798], ["Zr", 0.8746, 0.5512, 0.7242], ["O", 0.6306, 0.2953, 0.3839], ["Zr", 0.5357, 0.8684, 0.4741], ["O", 0.5292, 0.8017, 0.6173], ["O", 0.1197, 0.2192, 0.2649], ["Mg", 0.1336, 0.1933, 0.5333], ["O", 0.4355, 0.6633, 0.4997], ["O", 0.9349, 0.4156, 0.6741], ["O", 0.827, 0.946, 0.6669], ["Mg", 0.2674, 0.9784, 0.4999], ["O", 0.5115, 0.4573, 0.4322], ["O", 0.6639, 0.8958, 0.3011], ["O", 0.2124, 0.9006, 0.8922], ["Mg", 0.5032, 0.2978, 0.7704], ["O", 0.0376, 0.7208, 0.289], ["O", 0.4508, 0.7472, 0.7473], ["Zr", 0.0098, 0.2655, 0.8456], ["O", 0.2084, 0.9299, 0.3767], ["O", 0.1445, 0.5868, 0.8735], ["O", 0.5058, 0.1157, 0.8037], ["O", 0.4328, 0.0171, 0.3195], ["Mg", 0.3793, 0.849, 0.5941], ["O", 0.3086, 0.2046, 0.8104], ["O", 0.9631, 0.2266, 0.3791], ["O", 0.5509, 0.6068, 0.6865], ["O", 0.409, 0.6175, 0.8415], ["O", 0.7904, 0.6371, 0.488], ["Mg", 0.9553, 0.5243, 0.3174], ["Mg", 0.0615, 0.7084, 0.8679], ["Zr", 0.7584, 0.5332, 0.5646], ["O", 0.6771, 0.0828, 0.7245], ["O", 0.8504, 0.7435, 0.5866], ["O", 0.3904, 0.1553, 0.461], ["Zr", 0.9599, 0.244, 0.2985], ["Mg", 0.2612, 0.5747, 0.3051], ["O", 0.0876, 0.2858, 0.5921], ["O", 0.8183, 0.2496, 0.8738], ["O", 0.2517, 0.927, 0.5779], ["O", 0.7338, 0.867, 0.7882], ["Mg", 0.534, 0.4293, 0.6531], ["Mg", 0.1815, 0.8683, 0.7144], ["O", 0.2733, 0.4415, 0.3638], ["O", 0.134, 0.5599, 0.4731], ["O", 0.8829, 0.4434, 0.5563], ["O", 0.7252, 0.6349, 0.3577], ["O", 0.0355, 0.7168, 0.6698], ["O", 0.7443, 0.5301, 0.6533], ["O", 0.0688, 0.0982, 0.4613], ["O", 0.5753, 0.2517, 0.6133], ["O", 0.3782, 0.9549, 0.6741], ["Zr", 0.0509, 0.9745, 0.3948], ["O", 0.9056, 0.7445, 0.8694], ["O", 0.2674, 0.3764, 0.4875], ["Mg", 0.9472, 0.3321, 0.6004], ["Zr", 0.7106, 0.501, 0.4176], ["Mg", 0.3348, 0.3946, 0.8344], ["O", 0.6979, 0.7168, 0.2387], ["O", 0.9013, 0.2552, 0.7754], ["Zr", 0.3012, 0.3257, 0.3022], ["O", 0.1728, 0.4067, 0.7971], ["Mg", 0.5606, 0.6869, 0.5614], ["Mg", 0.0319, 0.1034, 0.6365], ["O", 0.7838, 0.4925, 0.2799], ["Mg", 0.725, 0.8143, 0.3664], ["Mg", 0.107, 0.5958, 0.6473], ["O", 0.3567, 0.7679, 0.2649], ["O", 0.3867, 0.5187, 0.2601], ["Mg", 0.6466, 0.3025, 0.2978], ["Mg", 0.708, 0.9649, 0.6041], ["O", 0.811, 0.7004, 0.7472], ["Zr", 0.5776, 0.6633, 0.768], ["O", 0.0306, 0.6112, 0.7832], ["Zr", 0.9183, 0.8583, 0.8094], ["O", 0.6419, 0.3678, 0.5036], ["O", 0.5267, 0.7497, 0.3968], ["Mg", 0.4041, 0.5548, 0.4262], ["Zr", 0.3584, 0.1097, 0.6309], ["Mg", 0.1454, 0.2806, 0.4177], ["O", 0.1154, 0.9464, 0.7767], ["O", 0.5354, 0.0004, 0.5382], ["O", 0.9631, 0.0736, 0.8236], ["Mg", 0.0601, 0.8641, 0.6088], ["O", 0.5954, 0.0071, 0.407], ["O", 0.7053, 0.8736, 0.527], ["Zr", 0.8897, 0.8646, 0.5067], ["O", 0.2894, 0.8454, 0.7818], ["O", 0.2578, 0.6363, 0.5987], ["O", 0.7683, 0.2193, 0.3041], ["O", 0.1574, 0.021, 0.6674], ["O", 0.2277, 0.1759, 0.369], ["O", 0.2086, 0.5639, 0.7091], ["O", 0.3117, 0.203, 0.5652], ["Mg", 0.232, 0.8471, 0.304], ["Zr", 0.154, 0.7241, 0.4283], ["Mg", 0.7124, 0.2497, 0.6732], ["Zr", 0.4017, 0.1427, 0.375], ["O", 0.8445, 0.8845, 0.4286], ["H", 0.6767, 0.8451, 0.2696], ["H", 0.4859, 0.5832, 0.2539], ["H", 0.6806, 0.7138, 0.1992], ["H", 0.3974, 0.7832, 0.228], ["H", 0.2019, 0.5887, 0.9044], ["H", 0.1875, 0.2331, 0.9158], ["H", 0.7888, 0.2549, 0.9113], ["H", 0.4466, 0.6729, 0.8751]]}, "definitions": "The barrier for holes is the channel's valence edge less the insulator's, and that for electrons is the insulator's conduction edge less the channel's. By our own rule, the glass's valence edge passes over one filled level for every 20 anions, which in oxides usually puts it 0.2 to 0.7 eV under the highest, and with nitrogen can put it further. Its conduction edge passes over up to as many empty levels that are spread over fewer than ten atoms.", "run_times": ["r²SCAN and HSE06 on the channel in our DFT code, 2 runs (3 to 12 atoms): 8 to 30 s each on 16 vCPUs (AMD EPYC, Intel Xeon).", "melt, quench and vibrations of the glass with PET-MAD, 6 runs (113 atoms): 1,947 to 2,046 s each on 4 vCPUs (AMD EPYC).", "r²SCAN relaxation of the glass in our DFT code, 6 runs (113 atoms): 136 to 338 s each on 16 vCPUs (AMD EPYC, Intel Xeon).", "levels of the glass in our DFT code, once with HSE06 and twice with dielectric-dependent PBE0, 6 runs (113 atoms): 216 to 600 s each on 16 vCPUs (AMD EPYC, Intel Xeon).", "melt and quench of the film with PET-MAD, 16 runs (137 atoms): 1,889 to 3,010 s each on 4 vCPUs (AMD EPYC).", "relaxation of the sheet on the film with PET-MAD and D3, 16 runs (173 atoms): 485 to 681 s each on 4 vCPUs (AMD EPYC).", "r²SCAN+rVV10 relaxation of the stack in our DFT code, 16 runs (173 atoms): 61 to 144 s each on 16 vCPUs (AMD EPYC, Intel Xeon)."]}